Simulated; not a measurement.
{"formula": "BaPbSn2Se4", "space_group": "P2/m", "property": "refractive index and optical absorption", "method": {"name": "r²SCAN+rVV10 by independent particles, moved to HSE06's gap, without excitons, local fields, phonons or spin–orbit coupling", "program": "dft", "known_error": "In our test on PbTe, whose gap spin–orbit coupling nearly closes, this method falsely made it a solar cell of 28% efficiency."}, "notes": ["If p, d or f levels of Pb form a band edge, spin–orbit coupling mixes them, which can shrink the spread between polarisations.", "The onsets share the error of HSE06's gap. In our tests on 56 compounds of Tl, Pb or Bi, HSE06 without spin–orbit coupling missed the measured gap by 0.5 eV on average, and was usually too wide.", "Coordinates of k are in the reciprocal axes of the conventional cell.", "The remaining notes are on the crystal's structure and ground state.", "The ground state's two gaps alone don't show whether spin–orbit coupling has inverted the bands.", "Without spin–orbit coupling, the gap in r²SCAN+rVV10 of a compound of Pb, Bi or Po can be far wider than the real one, as it is in PbTe and Bi₂Te₃.", "With spin–orbit coupling a gap in r²SCAN+rVV10 is usually too narrow, unless the bands are inverted, so it needn't be nearer the real one than the gap without."], "caution": "Some of these results are doubtful; see the notes after them.", "values": {"refractive_index_at_long_wavelengths": 3.77, "electronic_permittivity": 14.2, "refractive_index_at_589_nm": 4.71, "refractive_index_at_589_nm_by_polarisation": {"at 54° from a": 4.54, "along b": 4.59, "at 35° from c": 4.98}, "birefringence_at_long_wavelengths": 0.04, "birefringence_at_589_nm": 0.446, "abbe_number": null, "onset_of_direct_absorption_at_1_per_μm_eV": 0.99, "onset_above_band_gap_eV": 0.26, "onset_of_direct_absorption_at_10_per_μm_eV": 1.71, "direct_absorption_at_589_nm_per_μm": 29, "efficiency_of_an_ideal_solar_cell_0.5_μm_thick_by_direct_absorption_percent": 21.0}, "structure": {"cell": {"a": 7.572, "b": 4.376, "c": 7.612, "beta": 109.3}, "sites": [["Ba", "1a", 0, 0, 0], ["Pb", "1e", 0.5, 0.5, 0], ["Sn", "1f", 0, 0.5, 0.5], ["Sn", "1g", 0.5, 0, 0.5], ["Se", "2m", 0.2519, 0, 0.7378], ["Se", "2n", 0.2611, 0.5, 0.267]], "relaxed_in": "r²SCAN+rVV10", "starting_structure": "a calculated one from the Alexandria database"}, "ground_state": {"method": "r²SCAN+rVV10", "program": "dft", "energy_above_hull_meV_per_atom": 80, "magnetic_order": "none"}, "notes_on_the_results": {"notes": ["Spin–orbit coupling takes much of HSE06's gap, so this spectrum, which lacks it, may be far from the real one.", "Every transition is moved up by 0.19 eV, which makes the least direct gap 0.74 eV, as in HSE06. That is also its band gap.", "The transition across r²SCAN+rVV10's least direct gap, at the zone-boundary point k = (0.5, 0.5, −0.5), is allowed: its Kane energy 2|p|²/m is 1.66 eV, as a mean over polarisations.", "Some polarisation reaches 1 per μm at 0.87 eV, and at 1.11 eV all of them do, a spread of 0.24 eV. The first polarisation lies along b and the last at 35° from c, 90° apart.", "Up to 8 eV, the mean ε₂, smoothed by 0.1 eV, has peaks of 19 at 2.5 eV and 22 at 3.2 eV.", "Light of 589 nm lies above the direct gap, so the index there is the real part of a complex one, which we haven't tested and which can change fast with the wavelength. The mean index doesn't rise from 656 nm to 486, where it is 4.81 and 4.34, so it has no Abbe number.", "Sunlight (AM1.5G) offers 58.6 mA/cm² above the band gap of 0.74 eV, of which a film 500 nm thick on a mirror, with no reflection at its front, absorbs 50.4. With only the radiative loss of a perfect absorber with that gap, a film's efficiency would be 21.0%.", "Spin–orbit coupling, which is left out, narrows the least direct gap by 0.43 eV, and may move the onsets by as much. A solar cell's efficiency could be far from this one.", "Spin–orbit coupling may invert these bands, which would make this spectrum's edge false."]}, "run_times": {"this_property": ["HSE06 single point with band energies (8 atoms, 54 k-points, bands at 6 k-points): 28 s on 16 vCPUs (Intel Xeon).", "r²SCAN+rVV10 single point with independent-particle optics (8 atoms, 128 k-points, 106 bands, k·p interpolation between the k-points): 1.8 min on 4 vCPUs (Intel Xeon).", "r²SCAN+rVV10 single point with independent-particle optics (8 atoms, 128 k-points, 1 k-point for the optics, 19 empty bands): 54 s on 4 vCPUs (Intel Xeon).", "Together these used 18 vCPU-minutes."]}}